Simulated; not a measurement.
{"formula": "BaAgVTe3", "space_group": "P2_1/m", "property": "plasma frequency and Fermi velocity", "method": {"name": "r²SCAN+rVV10", "program": "The DFT code and BoltzTraP2 26.3.1", "known_error": "In our tests on 28 metals, its plasma frequencies missed the measured ones by 13% in the median and were mostly too high, most of all in the magnets Fe and FeSn, at 1.7 and 2.6 times the measured."}, "notes": ["BoltzTraP2 interpolated the bands from 462 irreducible k-points. The sums over the Fermi surface are at 300 K, without spin–orbit coupling. The plasma frequency is Drude's, unscreened. All electrons are taken to have one mean free path λ, which isn't calculated. Correlations that make electrons heavier are left out.", "These are the figures of the magnetic order that is given, and can change much with that order.", "The remaining notes are on the crystal's structure and ground state.", "r²SCAN+rVV10 can give a metal moments that are too large, or that the real one lacks, and can choose the wrong order."], "caution": "The crystal's structure or ground state is in some doubt; see the notes after the results.", "structure": {"cell": {"a": 8.356, "b": 4.368, "c": 9.967, "beta": 107.31}, "sites": [["Ag", "2e", 0.0782, 0.25, 0.0889], ["Ba", "2e", 0.2344, 0.25, 0.7666], ["V", "2e", 0.6907, 0.25, 0.6533], ["Te", "2e", 0.0997, 0.25, 0.3726], ["Te", "2e", 0.5346, 0.25, 0.3676], ["Te", "2e", 0.7199, 0.25, 0.9443]], "relaxed_in": "r²SCAN+rVV10", "starting_structure": "a calculated one from the Open Quantum Materials Database"}, "values": {"plasma_frequency_eV": 0.98, "rms_fermi_velocity_1e5_m_per_s": 1.7, "resistivity_times_mean_free_path_1e-16_ohm_m2": 103, "lowest_plasma_frequency_eV": 0.55, "highest_plasma_frequency_eV": 1.4, "resistivity_times_mean_free_path_along_best_axis_1e-16_ohm_m2": 55.7, "resistivity_times_mean_free_path_along_worst_axis_1e-16_ohm_m2": 245, "spin_polarisation_of_current_percent": 81}, "ground_state": {"method": "r²SCAN+rVV10", "program": "dft", "energy_above_hull_meV_per_atom": 51, "magnetic_order": "ferromagnetic", "kind_of_order_is_decided_in_this_method": false}, "notes_on_the_results": {"notes": ["The plasma frequency is 1.40 eV along b, 0.79 at 3° from the normal to the bc plane and 0.55 at 3° from c, with a root mean square of 0.98.", "The resistivity times λ is 55.7 × 10⁻¹⁶ Ω m² along b, 141 at 18° from [101] and 245 at 7° from [10−1], with a harmonic mean of 103.", "The mean plasma frequency is 0.93 eV for the majority spin and 0.30 eV for the minority spin, which add in squares. In these sums the two spins have 0.35 and 0.02 states per eV and atom, with root-mean-square velocities of 1.66 and 2.55 × 10⁵ m/s. With one relaxation time, the current's spin polarisation is 81%, in favour of the majority spin.", "The remaining notes are on the crystal's structure and ground state.", "The magnetic order is undecided, since the lowest states are too close to rank with confidence.", "Spin–orbit coupling takes the ground state's density of states at the Fermi level from 0.34 to 0.40 per eV per atom."]}, "run_times": {"this_property": ["r²SCAN+rVV10 single point with band energies, 5 runs (12 atoms, 280 k-points, spin-polarised): from 53 s (bands at 72 k-points) to 1.9 min (bands at 320 k-points) on 16 vCPUs (AMD EPYC), summing to 6.8 min.", "BoltzTraP2, band interpolation and Boltzmann transport, 3 runs (12 atoms, 9 bands): from 3 s (72 irreducible k-points) to 5 s (462 irreducible k-points) on 4 vCPUs (AMD EPYC), summing to 11 s.", "Together these used 1.8 vCPU-hours."]}}